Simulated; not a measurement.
{"property": "capture of carriers at a defect's level", "host": "4H-SiC", "formula": "SiC", "space_group": "P6_3mc", "defect": "B on a site of Si next to a vacancy of C", "symbol": "B_Si–v_C", "level": "(0/-1)", "lies_on": "the hexagonal site of C and the quasi-cubic site of Si", "series": ["Capture at the levels of B_Si–v_C in 4H-SiC", "Capture at the (0/-1) level of B_Si in 4H-SiC, alone and with a neighbouring defect", "Capture at the (0/-1) level of v_C in 4H-SiC, alone and with a neighbouring defect"], "method": "Every value is calculated by DFT, and not measured, in our plane-wave PAW DFT code. Each is under its method's name: the screened hybrid HSE06; DD-r²SCAN, which is r²SCAN with a share of 1/ε∞ = 0.151 of unscreened exact exchange; the middle-range hybrid HISS; or plain r²SCAN, whose gap is too narrow. The cell has 160 sites, on r²SCAN's lattice, with a shifted 2×2×2 k-mesh and smooth cutoffs centred on 390 eV (HSE06, DD-r²SCAN, HISS and r²SCAN). Each charge's start came from a search of many sites, shapes and spins in r²SCAN and HSE06, on an earlier build. HSE06 relaxed those starts. To find two states that a downhill path joins, one charge's structure is then given the other charge and relaxed. Each method relaxed both states at those spins, and followed each along the line through the minima, with closed shells kept unpolarised. Lower electronic states were searched for at both minima's structures, and not at the other points. The points take a looser SCF tolerance than the default, which moved a test's energy by under 0.2 meV. Where the carrier leaves its orbital on the defect, the difference of the two curves is extended as a straight line. Levels have Kumagai and Oba's correction (Phys. Rev. B 89, 195205), and count from that method's own band edges. The ions beyond the cell are added, as a second vibration that a point charge displaces, to the relaxation energies, Huang–Rhys factors, light, barriers and cross-sections. Cross-sections follow Alkauskas, Yan and Van de Walle (Phys. Rev. B 90, 075202), on each method's anharmonic curves. All take HSE06's electron–phonon coupling with the bands within 26 meV of the edge, uncorrected for the cell's charge, and a point charge's Sommerfeld factor at HSE06's harmonic mean mass. That analysis is by our own code. There is no spin–orbit coupling, dispersion term, vibrational entropy or narrowing of the gap by vibrations.", "lab_check": {"result": "This kind missed most of the marks that were set before it was compared with measurements. Only its levels passed. The figures are HSE06's, mostly for Si, Ge and GaN, and no gate oxide or silicon nitride was checked.", "levels": "Passed in HSE06 and DD-r²SCAN, and missed in the other two. 55 of 57 were found, and missed by 0.13 eV on average (10% of the gap), and by up to 0.67. DD-r²SCAN's missed by 0.13, HISS's by 0.18 and r²SCAN's by 0.28. Differences within a host missed by 0.14 eV, which is 90% of their mean size, though those over 0.2 eV had the right sign in 93% of pairs. The only three in oxides (Ga₂O₃ and ZnO) were all about 0.4 eV too shallow (34 to 71% of their depth). HSE06's gaps of GaN and AlN are 8% too narrow, and the other hybrids' 5 to 16% too wide. Oxides' gaps may be further off.", "relaxation_energies": "Missed. 20 were too large by 0.17 eV on average (53% of the measured mean), as an offset and not a factor, and the other hybrids' were larger still. In GaN about 0.07 eV of that comes from how the measured ones are defined. Changes within a host were good to 28%, and those over 0.1 eV had the right sign in 96% of pairs. Ten phonon energies were 37% too low, largely as they leave out the ions beyond the cell.", "light": "Missed. All 16 energies were too low, by 0.45 eV on average (17%; DD-r²SCAN's missed by 12% and HISS's by 11%) and by up to 1.3 in ZnO, though changes over 0.2 eV within a host all had the right sign. Ten widths in GaN were within 11% on average, but their order was unreliable.", "cross_sections": "Missed badly. 30 of 44 got a value. The 16 that release under three times their relaxation energy were off by a median factor of 10, and by up to 10⁵. The other 14 were off by a median factor of about 6,000, and by up to 10¹⁰ or more, nearly all too low, as were all 7 at attractive centres.", "barriers": "Missed. The cross-sections' own had a value for only 11, which missed by 0.02 eV on average, or as much as their size. Of the 16 classical barriers on the curves, 8 were under 0.1 eV, and the rest were 0.12 to 2.3 eV. So a high barrier or a small cross-section here doesn't show that the real capture is slow."}, "known_error": "A random sample, of 69 levels of 25 defects, was repeated in HSE06 in a cell about twice as large, at one k-point. In gaps over 2 eV the levels moved by 0.3% of the gap on average, the relaxation energies by 1.5% of their mean and the barriers by 5% of theirs. In narrower gaps those were 1.3%, 7% and 27%, the last mostly in a few cases. Cross-sections typically moved under twofold, but at worst by over 10⁵ (in Ge). By the later, fuller set of those repeats, about one in nine distances between the minima, and one in seven Huang–Rhys factors, moved by 10% or more. Searching 26 crossings in all coordinates changed their barriers by about 20% of their mean, and lowered 5 by over 0.1 eV. In a small cell, VASP's HSE06 repeated 172 sums of the two relaxation energies to 0.3% of their mean in the wider gaps, and to 0.5% in the narrower. In one more it ended in another electronic state, and was 55% higher. A barrier that rests on an extended curve is rough. Searching 61 defects again, with three times the random moves, found a lower state at 7 of their 183 stable charges (4%).", "definitions": "Q is the mass-weighted distance along the straight line from the higher charge's minimum (x = 0) to the lower's (x = 1). A charge's relaxation energy is its energy at the other's structure above its own minimum. Its phonon energy is from the cell's curvature along Q about that minimum, and its Huang–Rhys factor counts the phonons in its relaxation. A barrier on the curves is the least classical energy at which the two states meet, with the carrier at its band's edge. Tunnelling or a crossing off the line can make a real activation energy far lower, and a repulsive centre's field adds to it. Marcus's is (released − λ)²/4λ, for the mean relaxation energy λ, where the two are within twofold. A capture is inverted if it releases more than the final charge's relaxation energy. Light's energies are vertical ones, between the level and that band's edge. They're given where they lie in the gap and both charges keep the carrier on the defect, and don't show that it glows. A width is at half height, for a Gaussian. It takes one vibration along the line for all those in the cell, and so is narrower than they would give wherever soft and stiff ones both take part. A cross-section is for direct capture by many phonons alone, into one final structure, and is the coefficient over √(3kT/m), with the density-of-states mass. It leaves out capture through excited or hydrogen-like states, other vibrations, Auger capture and light, so a real one can be far larger. The carrier is taken to be in its band, though many oxides trap holes by themselves. A host's atom between the sites, with an empty site beside it, has sometimes just swung aside by about 1 Å, with its bonds whole. A small v is a vacancy.", "band_gap_eV": {"HSE06": 3.14, "DD-r²SCAN": 3.5, "HISS": 3.68, "r²SCAN": 2.61}, "level_above_valence_band_eV": {"HSE06": 2.66, "DD-r²SCAN": 2.89, "HISS": 3.1, "r²SCAN": 2.31}, "distance_between_the_minima_u½Å": {"HSE06": 1.67, "DD-r²SCAN": 1.78, "HISS": 1.77, "r²SCAN": 1.72}, "longest_move_of_an_atom_Å": {"HSE06": 0.22, "DD-r²SCAN": 0.24, "HISS": 0.23, "r²SCAN": 0.23}, "part_of_each_relaxation_energy_from_ions_beyond_the_cell_eV": 0.09, "states": [{"charge": 0, "net_spin_μB": 1, "structure_in_HSE06": "One B lies 0.46 Å from a 4-fold site of Si, with 3 C at 1.63 to 1.64 Å. A 4-fold site of C is empty, 2.34 Å from the B.", "relaxation_energy_eV": {"HSE06": 0.5, "DD-r²SCAN": 0.55, "HISS": 0.58, "r²SCAN": 0.49}, "phonon_energy_meV": {"HSE06": 33, "DD-r²SCAN": 33, "HISS": 35, "r²SCAN": 32}, "Huang_Rhys_factor": {"HSE06": 13.0, "DD-r²SCAN": 15.0, "HISS": 15.0, "r²SCAN": 13.0}}, {"charge": -1, "net_spin_μB": 0, "structure_in_HSE06": "One B lies 0.46 Å from a 4-fold site of Si, with 3 C at 1.63 to 1.64 Å. A 4-fold site of C is empty, 2.35 Å from the B. Of the host's other atoms, these have drawn together: Si–Si from 3.08 to 2.56 Å.", "relaxation_energy_eV": {"HSE06": 0.37, "DD-r²SCAN": 0.4, "HISS": 0.42, "r²SCAN": 0.35}, "phonon_energy_meV": {"HSE06": 35, "DD-r²SCAN": 35, "HISS": 36, "r²SCAN": 33}, "Huang_Rhys_factor": {"HSE06": 8.9, "DD-r²SCAN": 9.7, "HISS": 10.0, "r²SCAN": 8.6}}], "electron_capture": {"reaction": "B_Si–v_C(0) + e⁻ → B_Si–v_C(-1)", "centre": "neutral", "energy_released_eV": {"HSE06": 0.48, "DD-r²SCAN": 0.61, "HISS": 0.59, "r²SCAN": 0.3}, "barrier_on_the_curves_eV": {"HSE06": 0.01, "DD-r²SCAN": 0.06, "HISS": 0.03, "r²SCAN": 0.0}, "Marcus's_barrier_eV": {"HSE06": 0.0, "DD-r²SCAN": 0.01, "HISS": 0.0, "r²SCAN": 0.01}, "emitted_light_eV": {"HSE06": 0.1, "DD-r²SCAN": 0.21, "HISS": 0.16}, "absorbed_light_that_frees_the_carrier_eV": {"HSE06": 0.98, "DD-r²SCAN": 1.16, "HISS": 1.17, "r²SCAN": 0.8}, "direct_multiphonon_cross_section_at_300_K_cm²": {"HSE06": 5.2e-14, "DD-r²SCAN": 2.4e-14, "HISS": 3.9e-14, "r²SCAN": 8e-14}, "its_range_among_the_hybrids_in_decades": 0.3, "in_HSE06": {"coupling_eV_per_u½Å": 0.099, "coupling_taken_at": "B_Si–v_C(-1)", "Sommerfeld_factor_at_300_K": 1.0, "coefficient_at_300_K_cm³_per_s": 1e-06, "cross_section_cm²": {"150 K": 6.8e-14, "450 K": 4.4e-14}, "its_activation_energy_near_300_K_eV": -0.01}}, "hole_capture": {"reaction": "B_Si–v_C(-1) + h⁺ → B_Si–v_C(0)", "centre": "attractive", "energy_released_eV": {"HSE06": 2.66, "DD-r²SCAN": 2.89, "HISS": 3.1, "r²SCAN": 2.31}, "barrier_rests_on_an_extended_curve_in": "HSE06, DD-r²SCAN, HISS and r²SCAN", "barrier_on_the_curves_eV": {"HSE06": "over 2.5", "DD-r²SCAN": "over 2.5", "HISS": "over 2.5"}, "Marcus's_barrier_eV": {"HSE06": "over 2.5", "DD-r²SCAN": "over 2.5", "HISS": "over 2.5", "r²SCAN": 2.1}, "emitted_light_eV": {"HSE06": 2.16, "DD-r²SCAN": 2.34, "HISS": 2.51, "r²SCAN": 1.81}, "its_width_at_0_K_eV": {"HSE06": 0.39, "DD-r²SCAN": 0.4, "HISS": 0.41, "r²SCAN": 0.38}, "absorbed_light_that_frees_the_carrier_eV": {"HSE06": 3.04, "DD-r²SCAN": 3.29, "HISS": 3.52}, "doubts_on_the_cross_section": "In HSE06 the capture releases over three times its relaxation energy, where one vibration gives far too little, and other routes usually take over. An attractive centre often captures much faster through its hydrogen-like states.", "direct_multiphonon_cross_section_at_300_K_cm²": {"HSE06": "under 1e-24", "DD-r²SCAN": "under 1e-24", "HISS": "under 1e-24", "r²SCAN": "under 1e-24"}, "in_HSE06": {"coupling_eV_per_u½Å": 0.01, "coupling_taken_at": "B_Si–v_C(0)", "Sommerfeld_factor_at_300_K": 13.0}}, "agreement_between_methods": {"the_level_lies": {"in the gap's upper half": "HSE06, DD-r²SCAN, HISS and r²SCAN"}, "the_lower_barrier_on_the_curves_is": {"the electron's": "HSE06, DD-r²SCAN, HISS and r²SCAN"}, "the_electron's_capture_is": {"inverted": "HSE06, DD-r²SCAN and HISS", "not inverted": "r²SCAN"}, "the_hole's_capture_is": {"inverted": "HSE06, DD-r²SCAN, HISS and r²SCAN"}, "range_of_λ_among_the_hybrids_as_percent_of_its_mean": 13}, "atoms_in_HSE06": {"orbital_that_takes_the_carrier": "By Löwdin's projections at x = 0.5 and one k-point, which can make like atoms differ, it has 41% on Si3 (mostly p), 12% on Si2 (mostly p) and 7% on Si1 (mostly p), and 8% on the half of the atoms that is furthest from the defect.", "bonds_and_near_distances_that_change_most_Å_from_0_to_-1": ["Si3–Si1 3.096 → 2.803", "Si2–Si1 2.776 → 2.561", "Si1–B1 3.434 → 3.311", "Si1–C4 1.936 → 2.029", "Si1–C6 1.887 → 1.966", "Si3–C7 1.880 → 1.938", "Si3–B1 3.536 → 3.487", "C5–Si2 1.933 → 1.975", "Si4–C8 1.881 → 1.840"], "shortest_distances_between_a_vacancy's_neighbours_Å": ["Si–Si 2.78 → 2.56 (3.08 in the perfect crystal)", "Si–Si 3.10 → 2.80 (3.08 in the perfect crystal)", "Si–Si 3.10 → 3.14 (3.08 in the perfect crystal)", "Si–B 3.43 → 3.31 (3.08 in the perfect crystal)", "Si–B 3.44 → 3.46 (3.08 in the perfect crystal)", "Si–B 3.54 → 3.49 (3.08 in the perfect crystal)"], "columns": "atom | place at x = 0, in Å from the defect's middle | move to x = 1, in Å | moments at x = 0 and 1, in μB | Bader charges likewise", "nearest_atoms": ["B1 | 0.00 1.10 0.39 | 0.00 0.01 0.00 | 0.01 0.00 | 1.87 1.87", "C1 | -1.40 1.53 -0.33 | 0.00 0.01 0.00 | 0.00 0.00 | -2.73 -2.73", "C2 | 1.40 1.53 -0.33 | 0.00 0.01 0.00 | 0.00 0.00 | -2.73 -2.73", "C3 | 0.00 0.71 1.98 | -0.01 0.00 0.00 | 0.00 0.00 | -2.74 -2.73", "Si1 | 1.39 -2.04 0.26 | -0.19 0.07 -0.09 | 0.10 0.00 | 2.12 2.00", "Si2 | -1.39 -2.04 0.26 | 0.03 -0.04 0.09 | 0.10 0.00 | 2.13 1.96", "Si3 | 0.00 -1.12 -2.36 | 0.10 -0.02 0.08 | 0.33 0.00 | 2.09 1.80", "C4 | 2.96 -1.11 -0.39 | -0.02 0.00 -0.01 | 0.00 0.00 | -2.79 -2.76", "C5 | -2.96 -1.11 -0.39 | 0.03 -0.01 0.02 | 0.00 0.00 | -2.79 -2.78", "C6 | 1.52 -1.99 2.14 | -0.02 0.01 -0.03 | 0.03 0.00 | -2.85 -2.83", "C7 | -1.54 -2.02 -2.94 | 0.04 0.01 0.02 | 0.04 0.00 | -2.86 -2.85", "C8 | 1.55 -2.02 -2.94 | 0.04 -0.01 -0.06 | 0.04 0.00 | -2.86 -2.89", "Si4 | 1.54 -2.00 -4.83 | 0.02 -0.01 -0.02 | 0.02 0.00 | 2.87 2.88"]}, "curves_in_HSE06": {"columns": "x | Q in u½Å | the cell's energy in eV above its own minimum, of B_Si–v_C(0) | of B_Si–v_C(-1). Brackets mark a point that the curve leaves out, as one charge's electrons are changing their state there or before it, and a dash one that wasn't obtained.", "points": ["-2.77 | -4.63 | 2.564 | –", "-2.01 | -3.35 | 1.390 | (1.947)", "-1.31 | -2.18 | 0.597 | (1.140)", "-0.60 | -1.01 | 0.129 | 0.600", "0.00 | 0.00 | 0.000 | 0.286", "0.25 | 0.42 | 0.024 | 0.177", "0.50 | 0.84 | 0.098 | 0.086", "0.75 | 1.25 | 0.227 | 0.023", "1.00 | 1.67 | 0.415 | 0.000", "1.62 | 2.71 | 1.168 | 0.185", "2.09 | 3.50 | 2.027 | 0.633", "2.57 | 4.29 | 3.143 | 1.426", "3.05 | 5.09 | (4.526) | 2.623"]}, "host_crystal": {"primitive_cell_Å": ["3.0779 0.0000 0.0000", "-1.5390 2.6655 0.0000", "0.0000 0.0000 10.0772"], "supercell_matrix": [[0, 4, 0], [2, -1, -1], [-5, -2, 0]], "nearest_image_Å": 12.3, "means_over_directions_in_r²SCAN": {"optical_permittivity": 6.64, "static_permittivity": 10.0, "mean_longitudinal_optical_phonon_meV": 121}, "masses_of_one_band_and_valley_in_HSE06": {"electron": {"density_of_states": 0.35, "harmonic_mean": 0.34}, "hole": {"density_of_states": 1.6, "harmonic_mean": 0.68}}}, "run_times": ["HSE06 relaxation and search for lower electronic states in our DFT code, 3 runs (159 atoms): 20 to 40 s each on one H100.", "HSE06 in our DFT code: both charges' relaxations, the points of both curves, and the searches for lower electronic states (159 atoms): 154 s on one H100.", "HSE06 relaxation of the perfect supercell, and band edges in the primitive cell, in our DFT code (160 atoms): 12 s on one H200.", "HSE06 electron–phonon couplings with the band edges in our DFT code (159 atoms): 104 s on one H100.", "DD-r²SCAN in our DFT code: both charges' relaxations, the points of both curves, and the searches for lower electronic states (159 atoms): 197 s on one H100.", "DD-r²SCAN relaxation of the perfect supercell, and band edges in the primitive cell, in our DFT code (160 atoms): 15 s on one H100.", "HISS in our DFT code: both charges' relaxations, the points of both curves, and the searches for lower electronic states (159 atoms): 242 s on one H100.", "HISS relaxation of the perfect supercell, and band edges in the primitive cell, in our DFT code (160 atoms): 33 s on one H200.", "r²SCAN in our DFT code: both charges' relaxations, the points of both curves, and the searches for lower electronic states (159 atoms): 1,738 s on 32 vCPUs (Intel Xeon).", "r²SCAN relaxation of the perfect supercell, and band edges in the primitive cell, in our DFT code (160 atoms): 17 s on 32 vCPUs (AMD EPYC)."]}